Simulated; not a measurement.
{"formula": "CsYMgSe3", "space_group": "Cmcm", "property": "effective masses", "method": {"name": "r²SCAN+rVV10 without spin–orbit coupling or phonons, as the bare bands' conductivity masses, averaged over each edge's carriers at 300 K", "program": "The DFT code and BoltzTraP2 26.3.1", "known_error": "In our tests against HSE06 with spin–orbit coupling, r²SCAN's mean masses were 8% off for the electrons of 12 semiconductors and 13% off for the holes of nine, which were mostly too light."}, "notes": ["A carrier's mass is the harmonic mean over directions.", "The distance to the next band is the least at one k-point, among the states within 0.1 eV of the edge.", "Coordinates of k are in the reciprocal axes of the conventional cell.", "The remaining notes are on the crystal's structure and ground state.", "The gap in r²SCAN+rVV10 is typically 20 to 30% too narrow, by our tests."], "values": {"electron_mass_mₑ": 0.7, "electron_masses_by_direction_mₑ": {"along a": 0.4, "along c": 0.7, "along b": 2.7}, "electron_density_of_states_mass_mₑ": 1.3, "effective_density_of_conduction_states_at_300_K_per_cm3": 3.6e+19, "conduction_bottom_at": "zone-boundary point k = (0, 1, 0)", "distance_to_the_next_conduction_band_eV": 0.22, "hole_mass_mₑ": 1.3, "hole_masses_by_direction_mₑ": {"along a": 0.56, "along b": 3.2, "along c": 3.6}, "hole_density_of_states_mass_mₑ": 2.0, "effective_density_of_valence_states_at_300_K_per_cm3": 6.9e+19, "valence_top_at": "Γ", "distance_to_the_next_valence_band_eV": 0.0}, "structure": {"cell": {"a": 4.232, "b": 15.783, "c": 11.122}, "sites": [["Cs", "4c", 0, 0.2607, 0.25], ["Y", "4a", 0, 0, 0], ["Mg", "4c", 0, 0.5409, 0.25], ["Se", "4c", 0, 0.9468, 0.25], ["Se", "8f", 0, 0.381, 0.5522]], "relaxed_in": "r²SCAN+rVV10", "starting_structure": "a calculated one from the Alexandria database"}, "ground_state": {"method": "r²SCAN+rVV10", "program": "dft", "energy_above_hull_meV_per_atom": 12, "magnetic_order": "none"}, "run_times": {"this_property": ["r²SCAN+rVV10 single point with band energies, 6 runs (12 atoms, 24 k-points): from 7 s (bands at 34 k-points) to 33 s (bands at 320 k-points) on 16 vCPUs, summing to 2.1 min.", "BoltzTraP2, band interpolation and Boltzmann transport (12 atoms, 7 bands, 703 irreducible k-points): 17 s on 4 vCPUs (AMD EPYC).", "Together these used 36 vCPU-minutes."]}}